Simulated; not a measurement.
{"material": "amorphous SiO₂/largely crystalline HfO₂ with an oxide layer of 75% Na and 25% Ta", "family": "dipole layers between amorphous silica and largely crystalline hafnia", "design": {"dopant": "Na", "codopant": "Ta", "share": 25}, "added_cations_1e14_per_cm2": {"Na": 5.44, "Ta": 1.81}, "method": "Learned potentials made this structure. NEP89 quenched the two films, and PET-MAD relaxed them, and then, with every mass set to 25 u, melted the middle of the stack at 5000 K, held it at 3200 K for 4.5 ps, cooled it to 1400 K in 9 ps and then to 100 K, and relaxed it. r²SCAN at 500 eV (PAW, Γ point, dipole correction) then relaxed it for up to 12 steps, towards 0.12 eV/Å. Atoms tagged 0 stayed where the potentials put them, and those tagged 2 moved as one body. The undoped stacks' and crystalline oxides' values were calculated beforehand in the DFT code, with the same PAW files. A threshold shift is the vacuum step of a blank, which is the same stack with a layer of HfO₂, less this stack's.", "check_against_measurements": "This method missed its check: for six elements, differences between mean shifts were 0.32 V off, where 0.25 was allowed and predicting no change gives 0.44. That supports a large change's direction, and not its size. The other quantities are unchecked. No measured shift was compared for Na.", "limits": "There is no silicon channel, gate metal or fixed charge, and the layer was put at the interface by hand. The potentials have no explicit long-range electrostatics. PET-MAD's energies favour large dipoles more than r²SCAN's do, so it probably exaggerates differences between layers. The slab's free faces can set its gap. The melt's height is fixed by an assumed volume for each oxide, which the added thickness mostly repeats.", "note": "This is one small glass. Its step scatters from glass to glass by 0.6 to 1.2 V, depending on the layer, so only the mean of many is a prediction. A state's shares are as the DFT code divides it among the atoms, and another division would give other shares.", "zero_of_the_shifts": "The blank only adds HfO₂ to HfO₂, which should shift nothing, yet its vacuum step lies 0.26 ± 0.05 V from that of the stack with no layer, for an unknown cause. So the zero of these shifts is unsure by about that much, and those from the blank were mostly more negative than the measured ones.", "threshold_shift_of_all_cells_V": {"mean": -1.334, "standard_error": 0.088, "cells": 127, "mean_from_the_stack_with_no_layer": -1.066}, "r2SCAN": {"vacuum_step_hafnia_less_silica_eV": 0.536, "slab_gap_eV": 3.377, "highest_filled_state_shares": {"O": 0.94, "Si": 0.0, "Hf": 0.06, "Na": 0.01, "Ta": 0.0}, "lowest_empty_state_shares": {"O": 0.34, "Si": 0.02, "Hf": 0.06, "Na": 0.01, "Ta": 0.57}, "threshold_shift_V": -1.931, "largest_force_left_eV_per_angstrom": 0.372, "dopants": {"Na": {"effective_coordination_number": 3.75, "oxygen_bond_angstrom": 2.362, "share_of_its_oxygens_on_Si": 0.59, "share_of_its_oxygens_on_Hf": 0.64}, "Ta": {"effective_coordination_number": 4.42, "oxygen_bond_angstrom": 1.889, "share_of_its_oxygens_on_Si": 0.33, "share_of_its_oxygens_on_Hf": 0.78}}, "Si_O_Si_bridges": 42, "oxygens_on_one_Si": 12, "O_O_bonds": 0}, "structure_from_the_learned_potentials": {"cell_angstrom": [10.5, 10.5, 29.0], "elements": "O O Si O Si O O O O O Si Si O O O O O O O Si O O Si O O O O O Si O O O O Si O Si O Si O O Si O O O Si O O O Si O Si Si Si Si Si O O O O O O O O O Si Si Si Si O Si O Si O O O Hf O O O O O O O Hf Hf O O O O O Hf Hf O O O O O O Hf Hf O O Hf O Hf O O Hf Hf O Hf Hf O O Hf O Hf O O Hf O O O O O O Hf O Hf O O Hf O O O Hf O Hf Hf O O Hf Hf O O O Na Na Na O Na O O Na Ta O Na O O Ta", "tags": "1110110010000111110001001100101010111010100110110100000000110000011111112122121211122221112122111121111112211221122212222121222211221112112221121111111111111111", "positions_angstrom": [[0.109, 5.461, 13.792], [10.317, 4.039, 9.705], [1.073, 0.669, 9.345], [2.556, 7.418, 8.931], [0.942, 4.115, 13.484], [5.248, 10.399, 12.368], [2.048, 0.667, 8.104], [3.734, 3.728, 6.171], [1.349, 9.72, 10.024], [0.396, 8.59, 7.887], [4.088, 7.032, 8.581], [5.14, 9.681, 7.052], [4.251, 5.845, 7.493], [0.078, 3.266, 12.395], [1.24, 3.262, 14.797], [5.15, 3.28, 13.536], [0.279, 7.389, 10.214], [3.14, 6.698, 11.965], [7.866, 5.01, 7.782], [4.957, 4.532, 6.855], [5.914, 10.472, 8.253], [8.13, 10.46, 9.689], [1.022, 4.642, 8.744], [4.654, 8.32, 7.791], [3.178, 1.209, 13.546], [6.308, 8.895, 10.382], [7.579, 8.41, 8.082], [7.849, 2.363, 8.521], [4.108, 10.391, 13.58], [9.134, 9.117, 6.01], [4.057, 6.678, 14.558], [1.551, 3.405, 7.832], [6.899, 4.497, 10.065], [1.189, 8.236, 9.235], [6.01, 5.46, 12.21], [2.852, 5.218, 11.325], [7.729, 9.164, 12.566], [7.139, 3.821, 8.601], [6.44, 5.322, 14.779], [9.204, 5.132, 5.639], [3.969, 7.486, 13.178], [6.347, 9.361, 5.976], [3.873, 10.435, 6.379], [2.043, 5.124, 9.917], [8.508, 8.975, 14.044], [7.524, 7.031, 5.895], [4.201, 4.382, 10.842], [10.148, 0.996, 8.625], [2.306, 0.413, 6.521], [1.252, 1.876, 10.452], [7.704, 5.474, 6.233], [7.001, 9.549, 9.077], [0.225, 5.644, 6.026], [2.143, 3.384, 6.291], [7.676, 8.526, 6.457], [5.615, 3.677, 8.072], [6.231, 4.824, 5.826], [2.024, 1.841, 5.787], [5.076, 6.533, 9.803], [9.094, 2.044, 10.794], [0.423, 7.21, 5.57], [0.58, 5.734, 7.62], [1.295, 9.807, 5.855], [1.266, 4.502, 5.462], [0.193, 8.676, 6.295], [5.577, 5.246, 10.687], [6.32, 4.352, 13.395], [8.779, 1.369, 9.377], [7.9, 4.069, 13.282], [6.231, 9.122, 11.998], [5.435, 7.872, 12.633], [10.478, 2.864, 10.878], [9.159, 6.899, 21.704], [10.021, 9.436, 13.985], [7.409, 9.652, 23.477], [5.662, 8.363, 23.098], [5.031, 7.228, 17.079], [2.164, 4.38, 21.514], [4.417, 8.369, 19.544], [3.913, 1.969, 23.536], [6.068, 5.016, 17.671], [3.815, 0.28, 19.938], [2.72, 1.946, 16.614], [9.166, 3.121, 23.102], [0.411, 0.536, 22.003], [5.667, 4.371, 21.517], [0.415, 1.97, 23.531], [1.129, 5.316, 17.201], [0.519, 0.989, 19.831], [0.222, 8.724, 19.259], [9.16, 8.364, 23.096], [9.169, 7.691, 19.644], [3.906, 9.654, 23.472], [7.41, 7.212, 23.524], [7.482, 3.127, 19.034], [7.454, 0.554, 19.926], [4.182, 5.492, 19.722], [4.491, 2.428, 18.85], [7.411, 5.78, 21.997], [8.734, 5.452, 14.512], [7.1, 8.354, 19.354], [2.36, 10.106, 17.886], [5.816, 10.005, 19.473], [2.379, 7.259, 18.409], [1.913, 5.436, 19.02], [3.908, 7.214, 23.524], [3.911, 4.409, 23.469], [2.299, 8.94, 19.422], [9.342, 1.666, 18.865], [0.407, 9.655, 23.468], [3.91, 5.783, 21.997], [5.629, 6.907, 19.019], [7.252, 5.751, 19.85], [7.415, 1.967, 23.538], [3.912, 0.536, 22.01], [0.413, 4.41, 23.465], [2.651, 1.485, 18.669], [5.665, 9.622, 21.519], [2.162, 6.902, 21.7], [5.666, 3.118, 23.104], [2.164, 1.65, 21.715], [8.949, 6.74, 17.96], [5.661, 6.896, 21.707], [9.905, 3.599, 18.512], [2.159, 9.626, 21.514], [9.163, 4.375, 21.514], [2.164, 3.121, 23.1], [5.664, 1.646, 21.722], [4.076, 2.32, 15.198], [4.778, 0.098, 15.035], [9.162, 1.65, 21.718], [7.413, 0.533, 22.011], [5.603, 10.131, 17.49], [0.251, 6.052, 19.934], [1.999, 3.395, 18.657], [2.16, 8.366, 23.093], [0.082, 1.57, 17.242], [5.667, 3.789, 19.424], [0.41, 5.785, 21.992], [7.416, 4.408, 23.472], [9.155, 9.625, 21.517], [8.386, 4.799, 18.14], [0.933, 3.343, 16.888], [0.412, 7.214, 23.519], [7.56, 9.884, 15.029], [8.098, 0.892, 17.353], [0.592, 8.414, 12.278], [0.55, 0.591, 15.182], [3.83, 9.039, 16.544], [5.915, 2.206, 15.98], [0.451, 7.468, 17.012], [3.872, 4.277, 15.982], [8.39, 7.392, 14.454], [8.898, 6.525, 9.549], [5.034, 5.68, 16.01], [8.872, 4.54, 16.2], [3.745, 2.36, 11.778], [3.254, 8.961, 13.445], [2.292, 4.356, 12.559], [6.692, 0.517, 16.278]]}, "structure_after_r2SCAN": {"cell_angstrom": [10.5, 10.5, 29.0], "elements": "O O Si O Si O O O O O Si Si O O O O O O O Si O O Si O O O O O Si O O O O Si O Si O Si O O Si O O O Si O O O Si O Si Si Si Si Si O O O O O O O O O Si Si Si Si O Si O Si O O O Hf O O O O O O O Hf Hf O O O O O Hf Hf O O O O O O Hf Hf O O Hf O Hf O O Hf Hf O Hf Hf O O Hf O Hf O O Hf O O O O O O Hf O Hf O O Hf O O O Hf O Hf Hf O O Hf Hf O O O Na Na Na O Na O O Na Ta O Na O O Ta", "tags": "1110110010000111110001001100101010111010100110110100000000110000011111112122121211122221112122111121111112211221122212222121222211221112112221121111111111111111", "positions_angstrom": [[0.109, 5.629, 13.715], [10.294, 4.036, 9.651], [1.06, 0.666, 9.335], [2.556, 7.418, 8.931], [0.936, 4.259, 13.43], [5.393, 10.49, 12.253], [2.048, 0.667, 8.104], [3.734, 3.728, 6.171], [1.372, 9.73, 10.009], [0.396, 8.59, 7.887], [4.088, 7.032, 8.581], [5.14, 9.681, 7.052], [4.251, 5.845, 7.493], [0.093, 3.526, 12.246], [1.079, 3.345, 14.71], [5.45, 3.388, 13.409], [0.352, 7.417, 10.294], [3.235, 6.764, 11.832], [7.866, 5.01, 7.782], [4.957, 4.532, 6.855], [5.914, 10.472, 8.253], [8.078, 10.499, 9.731], [1.022, 4.642, 8.744], [4.654, 8.32, 7.791], [3.343, 1.361, 13.272], [6.293, 8.884, 10.357], [7.579, 8.41, 8.082], [7.849, 2.363, 8.521], [4.174, 10.482, 13.395], [9.134, 9.117, 6.01], [4.04, 6.765, 14.424], [1.551, 3.405, 7.832], [6.873, 4.397, 10.098], [1.189, 8.236, 9.235], [6.109, 5.644, 12.131], [2.903, 5.235, 11.325], [7.862, 9.136, 12.444], [7.139, 3.821, 8.601], [6.552, 5.463, 14.742], [9.204, 5.132, 5.639], [4.002, 7.581, 13.053], [6.347, 9.361, 5.976], [3.873, 10.435, 6.379], [2.043, 5.085, 9.943], [8.618, 9.112, 13.947], [7.524, 7.031, 5.895], [4.254, 4.409, 10.864], [10.123, 0.964, 8.622], [2.306, 0.413, 6.521], [1.228, 1.874, 10.427], [7.704, 5.474, 6.233], [7.001, 9.549, 9.077], [0.225, 5.644, 6.026], [2.143, 3.384, 6.291], [7.676, 8.526, 6.457], [5.615, 3.677, 8.072], [6.231, 4.824, 5.826], [2.024, 1.841, 5.787], [5.11, 6.541, 9.759], [9.113, 2.049, 10.802], [0.423, 7.21, 5.57], [0.58, 5.734, 7.62], [1.295, 9.807, 5.855], [1.266, 4.502, 5.462], [0.193, 8.676, 6.295], [5.616, 5.288, 10.659], [6.506, 4.563, 13.314], [8.769, 1.372, 9.388], [8.119, 4.457, 13.158], [6.334, 9.157, 11.954], [5.51, 7.982, 12.678], [10.49, 2.879, 10.825], [9.028, 6.889, 21.493], [10.112, 9.626, 13.889], [7.278, 9.642, 23.267], [5.531, 8.353, 22.887], [4.894, 7.229, 16.944], [2.033, 4.369, 21.304], [4.291, 8.379, 19.333], [3.782, 1.959, 23.326], [5.975, 5.01, 17.496], [3.625, 0.265, 19.684], [2.687, 1.894, 16.356], [9.034, 3.111, 22.892], [0.28, 0.525, 21.793], [5.536, 4.361, 21.307], [0.284, 1.959, 23.32], [0.977, 5.404, 17.037], [0.433, 0.923, 19.66], [0.062, 8.702, 19.018], [9.029, 8.354, 22.886], [9.026, 7.667, 19.428], [3.776, 9.644, 23.261], [7.28, 7.202, 23.314], [7.303, 3.114, 18.892], [7.331, 0.542, 19.711], [4.053, 5.483, 19.523], [4.282, 2.439, 18.673], [7.28, 5.77, 21.787], [8.833, 5.626, 14.654], [6.963, 8.357, 19.156], [2.177, 10.079, 17.603], [5.664, 10.006, 19.272], [2.254, 7.278, 18.272], [1.799, 5.452, 18.843], [3.777, 7.204, 23.313], [3.78, 4.399, 23.259], [2.161, 8.986, 19.219], [9.209, 1.63, 18.796], [0.276, 9.645, 23.258], [3.778, 5.772, 21.787], [5.511, 6.914, 18.868], [7.169, 5.765, 19.667], [7.284, 1.957, 23.328], [3.781, 0.525, 21.799], [0.282, 4.4, 23.255], [2.41, 1.495, 18.408], [5.534, 9.612, 21.309], [2.031, 6.892, 21.489], [5.534, 3.108, 22.894], [2.033, 1.64, 21.505], [8.785, 6.706, 17.717], [5.53, 6.886, 21.497], [9.763, 3.567, 18.5], [2.028, 9.615, 21.303], [9.032, 4.364, 21.304], [2.033, 3.111, 22.889], [5.533, 1.636, 21.512], [4.032, 2.386, 15.052], [4.771, 0.112, 14.878], [9.031, 1.64, 21.508], [7.282, 0.523, 21.8], [5.618, 10.112, 17.282], [0.091, 6.045, 19.714], [1.854, 3.438, 18.366], [2.029, 8.356, 22.883], [0.076, 1.578, 17.217], [5.476, 3.76, 19.246], [0.279, 5.774, 21.782], [7.285, 4.398, 23.262], [9.024, 9.615, 21.307], [8.266, 4.76, 18.097], [0.592, 3.461, 16.736], [0.281, 7.204, 23.309], [7.571, 10.045, 14.794], [8.069, 0.966, 17.175], [0.873, 8.841, 12.195], [0.761, 0.402, 15.466], [3.799, 9.078, 16.381], [5.841, 2.26, 15.89], [0.361, 7.571, 16.899], [3.811, 4.336, 15.735], [8.557, 7.568, 14.504], [9.554, 5.958, 11.37], [5.0, 5.716, 15.863], [9.01, 4.361, 16.145], [4.617, 2.272, 11.641], [3.272, 9.078, 13.194], [2.349, 4.505, 12.64], [6.662, 0.582, 16.102]]}, "run_times": ["melt and quench of 2 cells with the learned potential PET-MAD, 64 runs (160 atoms): 1,994 to 6,026 s each on 4 vCPUs (AMD EPYC, Intel Xeon).", "r²SCAN relaxation, 127 runs (160 atoms): 106 to 1,113 s each on 16 vCPUs (AMD EPYC, Intel Xeon).", "HSE06 single point, 4 runs (160 atoms): 590 to 739 s each on 16 vCPUs (AMD EPYC, Intel Xeon)."]}